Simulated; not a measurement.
{"formula": "CrP2O7", "space_group": "P2_1", "property": "band gap", "method": {"name": "HSE06, without phonons or spin–orbit coupling", "program": "dft", "known_error": "In our tests on 44 magnetic insulators of 3d metals, HSE06 missed the measured gap, mostly an edge of absorption, by 0.7 eV on average, and was usually too wide."}, "notes": ["The remaining notes are on the crystal's structure and ground state.", "r²SCAN+U can choose the wrong magnetic order, or give one to a crystal that really has none."], "structure": {"cell": {"a": 4.726, "b": 7.891, "c": 6.898, "beta": 106.08}, "sites": [["Cr", "2a", 0.2224, 0, 0.229], ["P", "2a", 0.2313, 0.7371, 0.6081], ["P", "2a", 0.3862, 0.315, 0.0031], ["O", "2a", 0.0324, 0.1834, 0.3219], ["O", "2a", 0.1379, 0.8399, 0.4188], ["O", "2a", 0.1406, 0.4448, 0.9545], ["O", "2a", 0.2828, 0.1351, 0.0114], ["O", "2a", 0.4186, 0.8237, 0.1406], ["O", "2a", 0.4211, 0.8639, 0.7756], ["O", "2a", 0.4262, 0.5833, 0.5955]], "relaxed_in": "r²SCAN+U (U = 1 eV on Cr)", "starting_structure": "a calculated one from the Materials Project"}, "values": {"band_gap_eV": 2.09, "gap_type": "direct", "valence_top_at": "Γ", "conduction_bottom_at": "Γ", "least_direct_gap_eV": 2.09, "sizes_of_the_largest_moments_within_atomic_spheres_μB": {"Cr": 1.71}}, "ground_state": {"method": "r²SCAN+U", "program": "dft", "energy_above_hull_meV_per_atom": 24, "band_gap_eV": 0.62, "magnetic_order": "ferromagnetic"}, "notes_on_the_results": {"notes": ["Both edges belong to the majority spin."]}, "run_times": {"this_property": ["HSE06 single point with band energies (20 atoms, 36 k-points, bands at 9 k-points, spin-polarised): 1.7 min on 16 vCPUs (AMD EPYC)."]}}